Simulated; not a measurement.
{"formula": "Ni2CoAl", "space_group": "F-43m", "property": "relaxed structure and formation energy", "method": {"name": "r²SCAN", "program": "dft", "known_error": "On magnetic metals in our tests, it missed measured formation enthalpies by 0.08 eV per atom and volumes by 2% on average. Its competing phases and elements may have used any of our builds. Put on one zero, their energies agreed within 0.13 meV per atom in nine of ten, but about one magnetic run in fifty ended in another state."}, "notes": ["A learned potential took the relaxation's first steps, and DFT finished it. No distortion of lower symmetry was looked for, except any that an order of spins or orbitals brings, so the crystal may be unstable against one.", "The hull is built from a list of measured and predicted phases of these elements, in the same method. Most of those were relaxed by a learned potential and then loosely by DFT, which in a few left the potential's cell as it was.", "In our tests the cohesive energies of 22 transition metals missed by 0.4 eV per atom on average, and a compound carries its elements' errors in proportion.", "The states at the Fermi level are averaged over about 0.1 eV.", "A label such as Ni1 counts that element's sites, in the structure's order.", "r²SCAN puts the magnetic metals Cr, Fe and Co too low in energy beside many of their compounds, so one that has been made can seem unstable, most of all where that element is among its competing phases. In our tests, the formation energies of CoSb, Co₂P, Zr₂Co, HfCo₂, FeGe, FeSi and Cr₃Si lay about 0.1 to 0.2 eV per atom above measured ones, but those of Pt's alloys with Cr or Fe (CrPt₃, FePt, FePt₃ and Fe₃Pt) lay about as far below.", "r²SCAN can give a metal moments that are too large, or that the real one lacks, and can choose the wrong order."], "caution": "Some of these results are doubtful; see the notes after them.", "values": {"formation_energy_eV_per_atom": -0.275, "energy_above_hull_meV_per_atom": 111, "cohesive_energy_eV_per_atom": 4.68, "band_gap_eV": 0.0, "states_at_fermi_level_per_eV_per_atom": 0.88, "unenhanced_sommerfeld_coefficient_mJ_per_K2_per_mol_of_atoms": 2.07, "density_g_per_cm3": 7.49, "volume_Å3_per_atom": 11.26, "magnetic_order": "ferromagnetic", "kind_of_order_is_decided_in_this_method": true, "net_moment_μB_per_formula_unit": 2.47, "dimensions_of_bonding": 3, "is_polar": false, "nearest_neighbours_Å": {"Ni–Al": 2.45, "Ni–Co": 2.45, "Ni–Ni": 2.45}, "neighbours": {"Ni1": "4 Ni at 2.45 Å, 4 Al at 2.45 Å and 6 Co at 2.82 Å", "Ni2": "4 Co at 2.45 Å, 4 Ni at 2.45 Å and 6 Al at 2.82 Å", "Co": "10 Ni (4 at 2.45 and 6 at 2.82 Å) and 4 Al at 2.45 Å", "Al": "10 Ni (4 at 2.45 and 6 at 2.82 Å) and 4 Co at 2.45 Å"}, "shortest_distances_of_other_pairs_Å": {"Co–Co": 3.99, "Al–Al": 3.99}, "lowest_mixture_of_other_formulas": [{"formula": "Ni2Al", "space_group": "Pmma", "share_of_atoms": 0.75, "formation_energy_eV_per_atom": -0.515, "structure_is_by_analogy": true}, {"formula": "Co", "share_of_atoms": 0.25}], "energy_above_that_mixture_meV_per_atom": 111}, "structure": {"cell": {"a": 5.648}, "sites": [["Ni", "4a", 0, 0, 0], ["Ni", "4c", 0.25, 0.25, 0.25], ["Co", "4b", 0.5, 0.5, 0.5], ["Al", "4d", 0.75, 0.75, 0.75]], "relaxed_in": "r²SCAN", "before_relaxation": {"source": "a calculated one from the Alexandria database", "space_group": "I-4m2", "cell": {"a": 3.639, "c": 6.885}, "sites": [["Ni", "2a", 0, 0, 0], ["Ni", "2c", 0, 0.5, 0.25], ["Co", "2b", 0, 0, 0.5], ["Al", "2d", 0, 0.5, 0.75]]}}, "notes_on_the_results": {"notes": ["The crystal's relaxation moved far from the starting structure.", "The crystal's relaxation began in space group I-4m2 with 4 atoms in the primitive cell, and ended within 0.03 Å of the higher symmetry of space group F-43m.", "The formation energy is relative to ferromagnetic fcc Ni, ferromagnetic fcc Co (lower in r²SCAN than its usual form) and fcc Al.", "Another structure of this formula, one built by analogy with a form of Ni₂MnAl, in space group Fm-3m, lies 11 meV per atom below the crystal. That structure has a formation energy of −0.286 eV per atom and 11.5 Å³ per atom, and is listed with 4 atoms in its primitive cell. On its own mesh of k-points, that structure's gap is zero in r²SCAN."]}, "run_times": {"relaxation_and_ground_state": ["The learned potential PET-OMat, first guess at the structure, which DFT may not use (4 atoms): 12 s on 4 vCPUs (AMD EPYC).", "r²SCAN single point, 15 runs: from 6 s (4 atoms, 9×9×9 k-mesh, light settings) to 62 s (16 atoms, 250 k-points, spin-polarised, light settings) on 4 vCPUs (Intel Xeon), summing to 5.0 min.", "r²SCAN single point, 6 runs (spin-polarised): from 9 s (8 atoms, 500 k-points, light settings) to 83 s (16 atoms, 1,152 k-points) on 16 vCPUs (Intel Xeon), summing to 2.5 min.", "r²SCAN relaxation, 2 runs (4 atoms, spin-polarised): 24 s (10×10×10 k-mesh, 5 steps) and 44 s (800 k-points, 10 steps) on 4 vCPUs (Intel Xeon).", "r²SCAN relaxation, 7 runs (spin-polarised): from 16 s (4 atoms, 17×17×17 k-mesh, 4 steps) to 63 s (8 atoms, 1,029 k-points, 5 steps) on 16 vCPUs, summing to 3.9 min.", "r²SCAN single point with band energies (4 atoms, 4,608 k-points, bands at 424 k-points, spin-polarised): 24 s on 16 vCPUs (Intel Xeon).", "Together these used 2.2 vCPU-hours."]}}